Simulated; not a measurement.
{"fragment": "chd", "formula": "C6H8", "covered_by": "Cl*, 7 in the cell, or 6.8 a nm²", "abbreviations": {"chd": "1,3-cyclohexadiene, C6H8"}, "face": "Ir(111)", "about": "Part of a network of reactions for the thermal atomic layer deposition of Ir on itself. The slab was cut from the crystal at rev-vdW-DF2's lattice (a = 3.859 Å), and is 11.1 Å thick, with its lowest 67% of atoms held. In rev-vdW-DF2's tests of this slab with Cl, CO and an adatom, a finer k-mesh than the energies' moved an energy of adsorption by up to 0.02 eV (1.0%), a wider cell (where the site was the same) by 0.05 eV (2.3%), and more held layers by 0.06 eV (2.9%), where the percentages are of those energies' mean size.", "method": "Plane-wave PAW DFT in our DFT code. rev-vdW-DF2 made the structures and vibrations, from starts that learned potentials proposed, and r²SCAN+rVV10, optB88-vdW and RPBE are single points on those structures. optB88-vdW is close kin to rev-vdW-DF2, so their agreement shows little. RPBE has no dispersion, so it binds large fragments too weakly, to the slab and to each other. A star marks what is adsorbed. Energies are electronic, with no zero-point energy unless they say so. PET-MAD ran with D3 dispersion. The slab is Ir96, with its lowest 64 atoms held, in a cell of 1.03 nm² by 30 Å, with a dipole correction. Its k-mesh is 2×2 shifted for structures and 3×3 shifted for energies, which are extrapolated from a Gaussian smearing of 0.2 eV. Each energy had a search for lower electronic states. rev-vdW-DF2's also tested for a magnet, and the other methods have spin only where it found one. In a bond or a structure the slab's atoms are marked (s) and the layer's (l), and z is from the slab's highest atom under the layer alone. Atoms count as bonded within 1.22 times the sum of their covalent radii plus 0.1 Å, and hollows of different stacking aren't told apart. Wavenumbers are with the slab held still, so by the reduced mass the stretch of a bond to one of its atoms is too low, by up to about half where that atom is much the lighter. The layer is held still too, so the stretch of a heavy atom's bond to one of its light atoms can be several times too low. The layer's copies are spectators, and whatever the equation names is added to them. Every structure has that same count, which stay whole on the slab but are arranged anew, and its energy is taken against the layer alone, as its own search arranged it, which needn't be the lowest way. What is added can squeeze the spectators into the rest of a small cell, which can cost more than on a wide face at this coverage. Only a metal atom that is added, bare or in a complex, may bond to spectators, and not if one of its ligands is their like. Any other bond to one counts as another species, and so as another step. Whether such a layer would form, or last at a process's temperature, isn't tested here.", "the_layer_alone_in_rev-vdW-DF2": {"copies_by_their_bonds": {"Cl to 2 Ir": 4, "Cl to 3 Ir": 2, "Cl to 1 Ir": 1}}, "known_errors": ["Against 9 binding energies of H, O and small molecules on Ru, Rh and Ir, derived from measurements, the mean absolute error was 0.33 eV (29% of the mean size) in rev-vdW-DF2, 0.49 (43%) in r²SCAN+rVV10, 0.33 (29%) in optB88-vdW and 0.29 (25%) in RPBE. In rev-vdW-DF2, all of them were too strong. RPBE's error is mostly that of NH₃ and two alkanes, which it binds too weakly or not at all. In rev-vdW-DF2, 7 differences between them of over 0.2 eV (0.61 on average) were 25% off, and 100% had the right sign. So rev-vdW-DF2 missed our pass mark (0.2 eV and 25%, with differences under 50% off and 85% right in sign). Trends between faces are barely tested. No measured case had a halogen, a precursor or a large ligand, or was on Mo or a compound.", "That check is of clean faces. Among spectators only two values were checked, water's binding among O on Ru and CO's barrier to burning among O on Rh (with 0.44 of a layer, against the measured 0.5), and the mean absolute error was 0.18 eV (20% of the mean size) in rev-vdW-DF2, 0.33 (37%) in r²SCAN+rVV10, 0.18 (21%) in optB88-vdW and 0.27 (30%) in RPBE. These are too few for a pass.", "A lower arrangement may exist. A fragment that is no step's reactant has seldom had such a start.", "Of 161 random states and tops on covered faces, a search twice as long from another seed found one lower by over 0.1 eV for 29 (18%), by 1.12 eV at most, and only a higher one for 25. It found one for 1 of the 2 that had none.", "In 14 random cases with no spin in the narrower cells, VASP's r²SCAN+rVV10 gave the saddles' heights over their two ends within 0.008 eV of this program's on average (1.0% of their mean size), and 0.04 eV at worst."], "search": "The learned potential PET-MAD relaxed 72 starts, and then 32 changes to the lowest. Some were set aside, as it broke up (2 starts); it bonded to a spectator (2 starts). Another learned potential relaxed the lowest again. DFT relaxed 5 of the proposed structures.", "reaction": "chd(g) → chd*", "its_energy_eV": {"covered": {"rev-vdW-DF2": -1.35, "r²SCAN+rVV10": -1.63, "optB88-vdW": -1.27, "RPBE": 1.06, "range": "2.69 eV, 203% of their mean size (0.36 eV without RPBE)", "signs": "differ, but only by RPBE's"}, "clean": {"rev-vdW-DF2": -2.53, "r²SCAN+rVV10": -2.96, "optB88-vdW": -2.38, "RPBE": -0.81}}, "rise_from_the_clean_face_eV": {"rev-vdW-DF2": 1.17, "r²SCAN+rVV10": 1.33, "optB88-vdW": 1.11, "RPBE": 1.87, "range": "0.76 eV, 55% of their mean size (0.22 eV without RPBE)", "signs": "agree"}, "in_rev-vdW-DF2": {"bonded": "C to 1 Ir (×4)", "bonded_on_the_clean_face": "C to 1 Ir (×4)", "bonds_to_the_slab_Å": {"C1–Ir(s)": [2.25], "C3–Ir(s)": [2.24], "C5–Ir(s)": [2.14], "C13–Ir(s)": [2.14]}, "own_bonds_Å": {"C1–C3": 1.41, "C3–C5": 1.48, "C5–C7": 1.52, "C7–C10": 1.53, "C1–C13": 1.48, "C10–C13": 1.52}, "bader_charge_e": 0.03, "bader_charges_e": {"C1": -0.1, "C3": -0.1, "C5": -0.09, "C7": 0.04, "C10": 0.04, "C13": -0.09}, "work_function_eV": {"the_layer_alone": 5.58, "with_it": 5.25}, "wavenumbers_cm-1": "172 172 186 227 244 354 394 478 526 560 576 765 827 830 867 872 953 959 970 1026 1068 1095 1101 1153 1168 1209 1226 1286 1300 1344 1347 1415 1425 1442 2891 2908 2989 2993 3044 3048 3050 3052", "to_the_nearest_spectators_Å": ["H2–Cl(l) 2.37", "H4–Cl(l) 2.37", "H6–Cl(l) 2.42"], "structure_Å": "C1 0.00 0.00 2.16; H2 -0.49 0.89 2.56; C3 -0.70 -1.22 2.16; H4 -1.72 -1.25 2.56; C5 0.09 -2.47 2.08; H6 -0.53 -3.33 2.32; C7 1.32 -2.46 2.99; H8 1.97 -3.31 2.75; H9 0.94 -2.66 4.01; C10 2.08 -1.13 2.99; H11 2.08 -0.70 4.01; H12 3.15 -1.27 2.74; C13 1.48 -0.07 2.08; H14 1.91 0.91 2.32; Ir(s) -0.90 -0.29 0.12; Ir(s) 0.44 -2.64 -0.03; Ir(s) 1.79 -0.28 -0.03; Cl(l) -2.30 2.40 2.31; Cl(l) -3.93 -0.43 2.31; Cl(l) -2.93 -3.56 2.05"}, "run_times": ["a search for a fragment's layers with the learned potential PET-MAD (112 atoms): 2,053 s on 16 vCPUs (AMD EPYC).", "anneals by molecular dynamics, and relaxations with a learned potential, and not DFT (103 atoms): 109 s on one shared H100.", "relaxations with a learned potential, and not DFT, 2 runs (103 to 117 atoms): 1 to 2 s each on one shared H100.", "rev-vdW-DF2 relaxation of a slab in our DFT code, 9 runs (103 to 117 atoms): 81 to 767 s each on 16 vCPUs (AMD EPYC, Intel Xeon).", "rev-vdW-DF2 single point on a slab in our DFT code, with a search for lower electronic states, 4 runs (103 to 117 atoms): 47 to 955 s each on 16 vCPUs (AMD EPYC, Intel Xeon).", "a search for a fragment's poses with the learned potential PET-MAD (110 atoms): 284 s on 16 vCPUs (AMD EPYC).", "a search for a fragment's poses among spectators with the learned potential PET-MAD (117 atoms): 580 s on 16 vCPUs (Intel Xeon).", "r²SCAN+rVV10 single point on a slab in our DFT code, with a search for lower electronic states, 2 runs (103 to 117 atoms): 290 to 401 s each on 16 vCPUs (AMD EPYC).", "optB88-vdW single point on a slab in our DFT code, with a search for lower electronic states, 2 runs (103 to 117 atoms): 98 to 110 s each on 16 vCPUs (AMD EPYC).", "RPBE single point on a slab in our DFT code, with a search for lower electronic states, 2 runs (103 to 117 atoms): 77 s each on 16 vCPUs (AMD EPYC, Intel Xeon).", "rev-vdW-DF2 force constants of an adsorbate by finite differences in our DFT code, 3 runs (117 atoms): 750 to 1,745 s each on 16 vCPUs (AMD EPYC, Intel Xeon)."]}